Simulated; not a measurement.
{"formula": "Ca3RhC4", "space_group": "C2/m", "property": "optical response and colour of a metal", "method": {"name": "r²SCAN", "program": "dft", "known_error": "In our tests on 21 metals, its reflectance near 633 nm missed the measured one by 4 percentage points in the median, but by 19 to 28 in copper, TiN and AuAl₂, and in an earlier test by 38 in VN."}, "notes": ["The spectrum is that of independent particles, without local fields or spin–orbit coupling. The free electrons' damping isn't calculated, but taken as 0.1 eV. The transitions between bands are smeared by 0.1 eV, and their lifetimes, which would smooth peaks and dips, are left out.", "A reflectance is a flat surface's at normal incidence, and the colour is that of its mirror reflection in daylight. They and ε are means over polarisations. The film is free-standing and has that mean ε, and the sunlight is AM1.5G. The sphere is far smaller than the wavelength, and a value for a range is a mean over photon energy.", "The lowest plasmon is taken as the first energy at which ε₁ rises through zero with an ε₂ under 2, or under 5 if that zero is sharp. The strongest peak of energy loss can lie far higher. Over 8 eV ε₁ often grazes zero, so the plasmon can be many eV wide, and another zero could have counted. Its energy hasn't been tested against measurement."], "values": {"unscreened_plasma_energy_of_free_electrons_eV": 2.53, "least_unscreened_plasma_energy_over_polarisations_eV": 2.27, "polarisation_of_plasmon_and_onset": "in the direction in which the crystal conducts best", "lowest_plasmon_eV": 11.29, "interband_onset_eV": null, "reflectance_percent": {"450 nm": 29, "550 nm": 28, "633 nm": 26, "650 nm": 26}, "permittivity_at_633_nm": {"ε1": 5.7, "ε2": 5.1}, "interband_ε2": {"0.5 eV": 16, "0.75 eV": 11, "1 eV": 6.3, "1.25 eV": 3.6, "1.5 eV": 4.9, "2 eV": 5.1, "3 eV": 8.1, "5 eV": 4.2}, "colour_CIELAB": {"L*": 60, "a*": -3, "b*": -2, "C*": 3}, "sunlight_absorbed_by_an_opaque_piece_percent": 69, "daylight_through_a_10_nm_film_percent": 53, "width_of_hyperbolic_range_eV": 0.0, "absorption_of_a_small_sphere_in_water_um2_per_um3": {"400 to 700 nm": 15, "700 to 1350 nm": 10}, "mean_interband_ε2_from_800_to_2500_nm": 7.5}, "structure": {"cell": {"a": 17.018, "b": 3.747, "c": 4.047, "beta": 96.2}, "sites": [["Ca", "2a", 0, 0, 0], ["Ca", "4i", 0.176, 0, 0.7249], ["Rh", "2d", 0, 0.5, 0.5], ["C", "4i", 0.324, 0, 0.7595], ["C", "4i", 0.3953, 0, 0.6803]], "relaxed_in": "r²SCAN", "starting_structure": "a calculated one from the Open Quantum Materials Database"}, "ground_state": {"method": "r²SCAN", "program": "dft", "energy_above_hull_meV_per_atom": 24, "magnetic_order": "none"}, "notes_on_the_results": {"notes": ["The free electrons' plasma energy is 2.53 eV (2.7 along b, 2.6 at 32° from c and 2.3 at 39° from a). The plasmon is given for light polarised in the direction in which the crystal conducts best. That polarisation's ε₁ first rises through zero at 0.99 eV, but with an ε₂ of 5.2 that is too damped to count as a plasmon. The lowest zero that is sharp, or has little loss, is the plasmon at 11.29 eV.", "Up to 8 eV, the mean ε₂ of the transitions between bands has a local peak of 10 at 3.2 eV. For light polarised in the direction in which the crystal conducts best, the ε₂ of the transitions between bands is already over 1 at 0.3 eV, the lowest energy that is looked at, so no onset is given. A clear window, in which it stays under 1 just above the plasmon, is looked for only where the plasmon lies under 5 eV.", "At 633 nm, depending on the polarisation, the reflectance runs from 20 to 30%, a contrast of 10 points.", "Between 0.5 and 5 eV, a small sphere of it in water absorbs with its most prominent peak at 4.27 eV, where its cross-section for each volume is 49 μm² per μm³ and ε is −1.9 + 3.7i for the polarisation that absorbs most. The sphere's plasmon needs ε₁ near −3.5 and a small ε₂.", "From 3.18 eV to 4.59 eV, ε₁ is negative for one polarisation and positive for another, and that is the widest of several such stretches. But to count as hyperbolic it has to be larger in size than ε₂ in both, and no such range is 0.05 eV wide. Within that stretch it comes nearest at 3.52 eV, where ε is −8.4 + 8.9i at 16° from a and 4.4 + 2.8i at 22° from c."]}, "run_times": {"this_property": ["r²SCAN single point with independent-particle optics (8 atoms, 512 k-points, 59 empty bands): 17 min on 4 vCPUs (AMD EPYC 9R45)."]}}